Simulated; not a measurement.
{"formula": "Cd12Ge17B8O58", "space_group": "P-4", "property": "relaxed structure and ground state", "method": {"name": "MS2", "program": "VASP 6.6.1", "in_general": "The crystal is relaxed with density functional theory in VASP, a plane-wave PAW code, using MS2, a meta-GGA functional, with spin. DFT starts from a learned potential's guess (PET-MAD or PET-OMat) where that lies near the starting structure, and from the starting structure too where the guess goes far. A few collinear magnetic orders are tried wherever a moment survives, and the relaxation keeps the starting symmetry unless such an order lowers it. All this is at 0 K, for perfectly ordered crystals, without zero-point energy, spin–orbit coupling, a Hubbard U or long-range dispersion forces. VASP gives the energies, forces and stresses, and our own optimiser moves the atoms and the cell, with the stress corrected for the finite cutoff. In our tests, runs on one structure settled in states up to 0.17 eV per atom apart, and volumes were up to 8% too small."}, "structure": {"cell": {"a": 14.945, "c": 4.713}, "sites": [["Cd", "4h", 0.0106, 0.3235, 0.4858], ["Cd", "4h", 0.1069, 0.8532, 0.4888], ["Cd", "4h", 0.2456, 0.6389, 0.4989], ["Ge", "1a", 0, 0, 0], ["Ge", "4h", 0.1045, 0.5136, 1.0008], ["Ge", "4h", 0.1915, 0.2842, 0.0003], ["Ge", "4h", 0.2167, 0.4229, 0.4986], ["Ge", "4h", 0.3551, 0.4627, 0.9923], ["B", "4h", 0.0273, 0.185, 0.9604], ["B", "4h", 0.1187, 0.708, 0.9739], ["O", "2g", 0, 0.5, 0.1784], ["O", "4h", 0.0224, 0.0957, 0.7975], ["O", "4h", 0.0345, 0.1784, 0.2562], ["O", "4h", 0.051, 0.767, 0.8483], ["O", "4h", 0.1019, 0.6186, 0.8304], ["O", "4h", 0.1062, 0.2283, 0.8135], ["O", "4h", 0.1131, 0.4323, 0.7308], ["O", "4h", 0.1218, 0.7068, 0.2737], ["O", "4h", 0.1422, 0.3502, 0.268], ["O", "4h", 0.1866, 0.5202, 0.2695], ["O", "4h", 0.2053, 0.738, 0.8354], ["O", "4h", 0.2576, 0.3295, 0.7262], ["O", "4h", 0.281, 0.5036, 0.7268], ["O", "4h", 0.3122, 0.3933, 0.2622], ["O", "4h", 0.399, 0.5584, 0.1659]], "relaxed_in": "MS2", "starting_structure": "a measured one from the Crystallography Open Database", "before_relaxation": {"space_group": "P-4", "cell": {"a": 14.928, "c": 4.697}, "sites": [["Cd", "4h", 0.0108, 0.3253, 0.4838], ["Cd", "4h", 0.1064, 0.8537, 0.4898], ["Cd", "4h", 0.2461, 0.6383, 0.4972], ["Ge", "1a", 0, 0, 0], ["Ge", "4h", 0.1045, 0.5136, 0.9999], ["Ge", "4h", 0.192, 0.2827, 0.0009], ["Ge", "4h", 0.2168, 0.4223, 0.4981], ["Ge", "4h", 0.3553, 0.4624, 0.9927], ["B", "4h", 0.0276, 0.1849, 0.9626], ["B", "4h", 0.118, 0.7074, 0.9736], ["O", "2g", 0, 0.5, 0.1767], ["O", "4h", 0.0213, 0.0948, 0.7983], ["O", "4h", 0.0342, 0.1784, 0.2575], ["O", "4h", 0.0495, 0.7655, 0.8474], ["O", "4h", 0.1024, 0.6172, 0.8295], ["O", "4h", 0.1074, 0.2267, 0.8151], ["O", "4h", 0.1132, 0.4326, 0.7297], ["O", "4h", 0.1213, 0.706, 0.2741], ["O", "4h", 0.1432, 0.3491, 0.2665], ["O", "4h", 0.1862, 0.5193, 0.2697], ["O", "4h", 0.2052, 0.7373, 0.8346], ["O", "4h", 0.257, 0.3288, 0.7271], ["O", "4h", 0.2814, 0.5031, 0.7265], ["O", "4h", 0.3128, 0.394, 0.2634], ["O", "4h", 0.3988, 0.5584, 0.1622]]}}, "values": {"volume_Å3_per_atom": 11.08, "density_g_per_cm3": 5.67, "formation_energy_eV_per_atom": -1.771, "band_gap_eV": 2.29, "least_direct_gap_eV": 2.48, "magnetic_order": "none"}, "measured": ["The calculation began from the structure of COD 4326212 (Xu et al., Inorganic Chemistry, 2011, doi:10.1021/ic2008254)."], "notes_on_the_results": {"notes": ["Relaxed Cd₁₂Ge₁₇B₈O₅₈: space group P-4, 95 atoms in the primitive cell, 11.08 Å³ per atom, 5.67 g/cm³", "Neighbours: Cd1 and Cd3 have 7 O at 2.25 to 2.67 Å [1 more O at 3.01 to 3.03 Å]. Cd2 has 8 O at 2.29 to 2.79 Å. Ge1, Ge2, Ge3 and Ge5 have 4 O at 1.75 to 1.78 Å [GeO₄ tetrahedron, angles 103 to 123°]. Ge4 has 6 O at 1.86 to 1.90 Å [GeO₆ octahedron, angles 84 to 96°]. B1 and B2 have 4 O at 1.40 to 1.54 Å. O1 and O15 have 2 Ge at 1.77 to 1.78 Å (124 to 126° apart). O2, O5 and O6 have 1 B at 1.51 to 1.54 Å, 1 Ge at 1.75 to 1.76 Å (B–O–Ge 116 to 125°) and 2 Cd at 2.30 to 2.67 Å. O3 and O8 have 1 B at 1.40 to 1.41 Å and 3 Cd at 2.26 to 2.45 Å. O4 has 2 B at 1.47 Å (134° apart) and 2 Cd at 2.29 and 2.37 Å. O7, O9, O10, O12 and O13 have 2 Ge at 1.76 to 1.90 Å (119 to 123° apart) and 1 Cd at 2.25 to 2.51 Å. O11 has 1 B at 1.52 Å, 1 Ge at 1.76 Å (B–O–Ge 124°) and 2 Cd at 2.25 and 2.79 Å. O14 has 2 Ge at 1.76 and 1.86 Å (125° apart) and 1 Cd at 2.58 Å. The shortest Cd–B distance is 3.01 Å, Ge–Ge 3.15 Å, Cd–Cd 3.17 Å and Cd–Ge 3.26 Å.", "Formation energy: −1.771 eV per atom, from hcp Cd (space group P6_3/mmc), Ge (space group Fd-3m), α-rhombohedral B (space group R-3m) and O₂ molecules.", "Magnetism: no moments survive from a start with parallel spins.", "Band gap (MS2): 2.29 eV, indirect, from Z to Γ. The least direct gap is 2.48 eV, at Γ."]}, "run_times": {"this_calculation": ["The learned potential PET-MAD, first guess at the structure, which DFT may not use (95 atoms): 30 s on 4 vCPUs (Intel Xeon).", "VASP, MS2 single point, 2 runs (95 atoms): 29 min (4 k-points, spin-polarised, light settings) and 57 min (20 k-points) on 16 vCPUs (Intel Xeon).", "The learned potential PET-OMat, finite-difference Hessian to precondition DFT's relaxation (95 atoms): 33 s on 4 vCPUs (Intel Xeon).", "VASP, MS2 relaxation (95 atoms, 4 k-points, 4 steps): 94 min on 32 vCPUs (Intel Xeon).", "VASP, MS2 single point with band energies (95 atoms, 12 k-points, bands at 91 k-points): 5.8 h on 16 vCPUs (AMD EPYC).", "Together these used 167 vCPU-hours."]}}